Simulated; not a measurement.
{"material": "amorphous Ca₅₄Ti₂₁Zr₁₈Ni₇", "nominal_atomic_percent": {"Ca": 54.0, "Ni": 7.0, "Ti": 21.0, "Zr": 18.0}, "how_its_cells_were_made": "The learned potential PET-MAD-S 1.6 cooled 6 melts of about 100 atoms (starting temperature 1800 to 2200 K) at 20 to 24 K/ps, with its pressure corrected to DFT's, to 45% of their starting temperature, and then to 300 K in a few ps. VASP, in r²SCAN at one k-point, without spin, then relaxed each glass's atoms and volume at 0 K. So fast a quench leaves more disorder than a real glass has, and the composition may really crystallise or unmix.", "caution": "Some of these results are doubtful; see the notes after them.", "cells": 6, "density": {"method": "The volume that VASP's r²SCAN gave after the learned potential's quench.", "known_error": "Against 31 measured amorphous metals it was 3% high on average, and its root-mean-square error in a change was 9%.", "g_per_cm3": 2.77}, "resistivity": {"method": "Calculated by the Kubo–Greenwood formula, in r²SCAN without spin, by our plane-wave PAW DFT code, at 500 eV on a shifted 3×3×3 mesh. The formula's delta function is broadened to a half-width of 0.1 eV at 1/e of its height. The cells' conductivities are averaged over the axes and then over the cells. The structure is VASP's relaxed one, with no thermal motion, so the temperature enters only by the Fermi function. Spin–orbit coupling, localisation beyond the cell, and a real sample's impurities, voids and surfaces are left out.", "known_error": "It narrowly missed our bar on 93 measured amorphous metals with under 40% of Mn, Fe and Co. It was about 10% low on average, and the root-mean-square error of the logarithm was 26% (32% among films), against 53% for one constant. By a split made afterwards, the 71 that are based on transition metals give 21% against 28%, with 83% of clearly different pairs in the right order, where our bar is 85%. All ten that measure over 300 µΩ cm came out at 0.4 to 0.7 of that. Only one of the 93 held nitrogen, and none was a boride or phosphide of an early transition metal.", "numerical_tests": "In tests on other cells, a 4×4×4 mesh moved seven resistivities by −2 to +7%. In PBEsol, 200 atoms moved three glasses' by about 1%, and raised a better conductor's by 19%. Our own sum on VASP's matrix elements agreed within 3% in three cells, in r²SCAN and PBEsol.", "at_300_k_microohm_cm": 160.0, "its_standard_error_over_the_cells": 2.0, "by_cell_microohm_cm": {"1": 160.0, "2": 157.0, "3": 159.0, "4": 153.0, "5": 170.0, "6": 161.0}, "at_other_broadenings_microohm_cm": {"0.05 eV": 161.0, "0.2 eV": 163.0, "0.4 eV": 178.0}, "notes_on_the_results": {"cautions": ["Among the checked alloys that were calculated at 100 to 200 µΩ cm, one constant did as well as this method (22%), so a small difference from another such alloy may not be real."]}}, "thermal_conductivity": {"method": "The electrons' part is from the same Kubo–Greenwood sums, in r²SCAN without spin, by our plane-wave PAW DFT code. The vibrations' part is by the harmonic theory of Allen and Feldman, in r²SCAN without spin, by our plane-wave PAW DFT code. That relaxed the atoms of cells 1 and 2 again, and found the force constants by perturbation theory, at 500 eV and Γ with the levels smeared by 0.2 eV. They were interpolated to 4×4×4 wavevectors, and the theory's delta function was given a standard deviation of 0.44 meV. The structure is frozen at every temperature. Anharmonicity and the long free paths of sound waves are left out.", "known_error": "It failed our check on 17 totals from laboratories, with a root-mean-square error of the logarithm of 44%, against 42% for a guess from one resistivity for all. Without one paper's three Fe–Sn films, whose values are indirect, those are 27 and 39%. By a split made afterwards, the seven non-magnetic ones, all bulk glasses of Zr or Pd, give 9 and 15%, but are too few to judge by. The electrons' part has the resistivity's error. In five non-magnetic glasses the vibrations' part was 0.4 to 0.8 of what the measured total leaves after the Wiedemann–Franz law. Only room temperature was compared.", "cautions": ["Some of these results are doubtful; see the notes after them."], "total_at_300_k_w_per_m_k": 5.03, "electrons_part_at_300_k_w_per_m_k": 4.62, "their_lorenz_number_v2_per_k2": 2.46e-08, "vibrations_part_at_300_k_w_per_m_k": 0.41, "total_by_temperature_w_per_m_k": {"100 K": 1.88, "150 K": 2.68, "200 K": 3.47, "250 K": 4.25, "300 K": 5.03, "400 K": 6.59, "500 K": 8.13, "600 K": 9.64}, "notes_on_the_results": {"cautions": ["In cell 2, some interpolated modes away from Γ are imaginary, and are left out."]}}, "thermopower": {"method": "The same Kubo–Greenwood sums, in r²SCAN without spin, by our plane-wave PAW DFT code.", "known_error": "It isn't converged in the mesh or the broadening, and halving or doubling that flipped its sign in about a third of 270 alloys. In three papers' nine glasses, eight of them based on Ca or Ga, its sign was right, and its root-mean-square error was 4 µV/K, against 6 for guessing zero. It didn't follow their changes with composition.", "at_300_k_microvolt_per_k": -0.3, "its_standard_error_over_the_cells": 0.9, "at_other_broadenings_microvolt_per_k": {"0.05 eV": 0.4, "0.2 eV": -0.3}}, "density_of_states": {"method": "Our sums over the same levels, in r²SCAN without spin, by our plane-wave PAW DFT code, each broadened by exp(−x²/s²) with s = 0.15 eV, and counting both spins.", "known_error": "It wasn't checked against measurements. A measured Sommerfeld coefficient is larger than the bare one, by the electrons' coupling to vibrations and spins.", "at_the_fermi_level_per_ev_and_atom": 1.1, "bare_sommerfeld_coefficient_mj_per_k2_and_mole_of_atoms": 2.7, "by_depth_below_the_fermi_level_per_ev_and_atom": {"0.5 eV": 1.1, "1 eV": 0.96, "1.5 eV": 0.88, "2 eV": 0.89, "2.5 eV": 1.07, "3 eV": 0.6, "3.5 eV": 0.24, "4 eV": 0.15, "4.5 eV": 0.11, "5 eV": 0.06, "5.5 eV": 0.05, "6 eV": 0.0, "6.5 eV": 0.0, "7 eV": 0.0, "7.5 eV": 0.0, "8 eV": 0.0}}, "thermodynamics": {"method": "Our harmonic sums over the modes of cells 1 and 2, in r²SCAN without spin, by our plane-wave PAW DFT code, at constant volume and with no part for electrons or spins.", "known_error": "They weren't checked against measurements. They leave out anharmonicity, expansion, the glass transition and the configurational entropy.", "heat_capacity_j_per_g_k": {"100 K": 0.348, "150 K": 0.41, "200 K": 0.437, "250 K": 0.451, "300 K": 0.459, "400 K": 0.467, "500 K": 0.471, "600 K": 0.473}, "vibrational_entropy_at_300_k_j_per_k_and_mole_of_atoms": 39.5, "zero_point_energy_mev_per_atom": 24.9}, "notes_on_the_results": {"caution": ["Some or all of this alloy's cells have partly unmixed, into domains about as wide as a cell. So the values can depend on the cell's size, and needn't be a uniform glass's."]}, "run_times": ["r²SCAN ground state and Kubo–Greenwood sums in our DFT code, 6 runs (100 atoms): 718 to 978 s each on 16 vCPUs (AMD EPYC).", "r²SCAN relaxation, perturbation theory and Allen–Feldman sums in our DFT code, 2 runs (100 atoms): 5,925 to 5,962 s each on 16 vCPUs (AMD EPYC)."]}